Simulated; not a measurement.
{"material": "amorphous SiO₂/largely crystalline HfO₂ with an oxide layer of 50% Ca and 50% Po", "family": "dipole layers between amorphous silica and largely crystalline hafnia", "design": {"dopant": "Ca", "codopant": "Po", "share": 50}, "added_cations_1e14_per_cm2": {"Ca": 3.63, "Po": 3.63}, "method": "Learned potentials made this structure. NEP89 quenched the two films, and PET-MAD relaxed them, and then, with every mass set to 25 u, melted the middle of the stack at 5000 K, held it at 3200 K for 4.5 ps, cooled it to 1400 K in 9 ps and then to 100 K, and relaxed it. r²SCAN at 500 eV (PAW, Γ point, dipole correction) then relaxed it for up to 12 steps, towards 0.12 eV/Å. Atoms tagged 0 stayed where the potentials put them, and those tagged 2 moved as one body. The undoped stacks' and crystalline oxides' values were calculated beforehand in the DFT code, with the same PAW files. A threshold shift is the vacuum step of a blank, which is the same stack with a layer of HfO₂, less this stack's.", "check_against_measurements": "This method missed its check: for six elements, differences between mean shifts were 0.32 V off, where 0.25 was allowed and predicting no change gives 0.44. That supports a large change's direction, and not its size. The other quantities are unchecked. No measured shift was compared for Ca. No measured shift was compared for Po.", "limits": "There is no silicon channel, gate metal or fixed charge, and the layer was put at the interface by hand. The potentials have no explicit long-range electrostatics. PET-MAD's energies favour large dipoles more than r²SCAN's do, so it probably exaggerates differences between layers. The slab's free faces can set its gap. The melt's height is fixed by an assumed volume for each oxide, which the added thickness mostly repeats.", "note": "This is one small glass. Its step scatters from glass to glass by 0.6 to 1.2 V, depending on the layer, so only the mean of many is a prediction. A state's shares are as the DFT code divides it among the atoms, and another division would give other shares.", "zero_of_the_shifts": "The blank only adds HfO₂ to HfO₂, which should shift nothing, yet its vacuum step lies 0.26 ± 0.05 V from that of the stack with no layer, for an unknown cause. So the zero of these shifts is unsure by about that much, and those from the blank were mostly more negative than the measured ones.", "threshold_shift_of_all_cells_V": {"mean": -0.968, "standard_error": 0.074, "cells": 127, "mean_from_the_stack_with_no_layer": -0.707}, "r2SCAN": {"vacuum_step_hafnia_less_silica_eV": -0.81, "slab_gap_eV": 3.41, "highest_filled_state_shares": {"O": 0.94, "Si": 0.0, "Hf": 0.03, "Po": 0.0, "Ca": 0.02}, "lowest_empty_state_shares": {"O": 0.49, "Si": 0.04, "Hf": 0.02, "Po": 0.43, "Ca": 0.01}, "threshold_shift_V": -0.83, "largest_force_left_eV_per_angstrom": 0.202, "dopants": {"Ca": {"effective_coordination_number": 5.21, "oxygen_bond_angstrom": 2.348, "share_of_its_oxygens_on_Si": 0.37, "share_of_its_oxygens_on_Hf": 0.63}, "Po": {"effective_coordination_number": 4.15, "oxygen_bond_angstrom": 2.123, "share_of_its_oxygens_on_Si": 0.5, "share_of_its_oxygens_on_Hf": 0.38}}, "Si_O_Si_bridges": 41, "oxygens_on_one_Si": 13, "O_O_bonds": 0}, "HSE06_on_that_structure": {"vacuum_step_hafnia_less_silica_eV": -0.881, "slab_gap_eV": 4.37}, "structure_from_the_learned_potentials": {"cell_angstrom": [10.5, 10.5, 29.0], "elements": "O O Si O Si O Si O O O O Si O Si O O Si O O O O O O Si O O O O Si O O O Si Si Si O O Si O O Si O Si O O Si Si O O Si O Si Si O Si Si O O O O O O O O O O O Si O O Si Si O O Hf Hf O O O Hf Hf O O O O Hf Hf O Hf O Hf Hf O O O O O O O Hf Hf O O O O O O O O O Hf Hf O O O Hf Hf O O Hf O Hf O O O O Hf O Hf Hf O Hf Hf O O O O O Hf O Hf O O O Po Po O Po Ca O Ca O O Po O Ca O O Ca O O O O O", "tags": "00001100111011010101000000110000100001011011001110101111010001100100101011122122111212212221211121221111211112211212122221222111222112221212122111111111111111111111", "positions_angstrom": [[2.664, 7.051, 7.492], [5.564, 3.476, 7.964], [6.219, 0.589, 6.993], [2.446, 10.055, 8.903], [4.661, 3.991, 11.824], [6.519, 0.2, 10.612], [6.163, 3.412, 6.463], [1.375, 8.033, 5.459], [4.794, 6.361, 14.227], [6.876, 6.876, 10.106], [10.175, 7.547, 12.342], [8.824, 4.387, 7.281], [5.491, 5.359, 11.589], [7.866, 1.508, 15.869], [7.292, 1.156, 8.105], [1.156, 5.765, 11.124], [5.41, 6.345, 5.97], [4.194, 6.99, 9.877], [6.736, 7.254, 5.66], [0.109, 0.006, 10.043], [0.376, 8.959, 7.711], [8.032, 5.595, 7.961], [9.531, 3.603, 8.521], [0.558, 3.048, 8.543], [3.46, 4.846, 8.542], [6.916, 9.828, 6.259], [7.598, 2.813, 16.778], [6.541, 6.822, 16.099], [0.179, 8.973, 6.112], [4.008, 6.889, 5.275], [3.392, 2.081, 8.564], [5.607, 4.732, 5.646], [2.14, 5.624, 12.404], [7.649, 8.38, 6.451], [3.836, 6.4, 8.419], [9.908, 4.815, 6.14], [5.872, 1.86, 5.996], [5.959, 5.665, 15.122], [5.21, 6.528, 7.568], [1.109, 8.142, 10.097], [10.313, 1.44, 10.792], [7.77, 8.082, 8.061], [5.482, 6.82, 10.878], [9.448, 6.758, 9.852], [9.162, 8.438, 5.813], [3.307, 0.58, 7.941], [8.06, 6.82, 9.028], [1.258, 5.514, 13.808], [10.32, 1.492, 12.373], [0.934, 4.253, 6.035], [3.145, 4.371, 12.305], [4.21, 3.451, 8.827], [7.478, 0.946, 9.703], [2.01, 5.068, 18.046], [0.972, 9.446, 9.164], [4.299, 7.659, 13.325], [0.987, 2.714, 5.413], [4.601, 3.281, 10.384], [1.383, 4.032, 7.564], [1.86, 5.415, 5.402], [4.829, 0.07, 7.689], [0.777, 2.622, 10.097], [8.752, 1.733, 10.25], [2.594, 0.757, 6.486], [7.766, 3.491, 6.481], [7.062, 1.731, 14.41], [0.278, 0.039, 5.606], [2.464, 6.873, 5.872], [5.339, 7.885, 12.085], [0.528, 1.597, 7.795], [0.174, 7.078, 10.884], [1.073, 1.298, 6.265], [4.802, 5.383, 18.121], [9.435, 6.946, 15.168], [8.688, 5.22, 19.58], [2.444, 8.743, 23.304], [0.973, 8.746, 21.91], [4.044, 8.994, 14.154], [8.944, 8.754, 21.703], [2.446, 1.741, 23.303], [8.666, 8.743, 19.561], [10.102, 10.403, 20.02], [7.562, 3.42, 19.568], [1.298, 10.494, 23.724], [9.914, 1.77, 18.15], [2.445, 5.239, 23.301], [10.361, 3.492, 22.188], [2.362, 3.472, 19.978], [7.698, 5.245, 23.288], [3.743, 6.992, 23.674], [5.108, 6.994, 22.198], [3.756, 1.918, 19.485], [3.742, 10.492, 23.679], [5.673, 1.713, 18.571], [9.874, 8.708, 17.873], [4.559, 0.191, 16.536], [8.944, 1.744, 21.706], [7.2, 8.628, 18.029], [0.976, 5.242, 21.905], [5.106, 10.493, 22.201], [3.448, 5.17, 19.594], [7.561, 6.948, 19.848], [4.443, 10.424, 19.888], [10.049, 5.243, 18.065], [3.69, 8.747, 21.718], [5.359, 4.321, 15.862], [10.096, 7.04, 19.996], [4.899, 3.612, 20.045], [1.244, 0.146, 16.087], [6.22, 8.745, 21.905], [5.109, 3.492, 22.198], [0.912, 3.305, 18.556], [10.086, 3.52, 20.092], [6.222, 1.742, 21.911], [9.325, 3.313, 14.48], [10.363, 6.994, 22.187], [3.501, 8.556, 19.644], [8.995, 6.997, 23.656], [6.552, 10.491, 23.723], [7.697, 8.745, 23.29], [8.948, 5.246, 21.703], [6.146, 6.909, 18.337], [1.298, 3.494, 23.725], [8.993, 10.496, 23.666], [3.694, 1.74, 21.717], [1.925, 1.381, 18.711], [0.573, 0.009, 18.034], [2.294, 6.889, 19.731], [7.7, 1.742, 23.294], [10.36, 10.496, 22.191], [3.742, 3.489, 23.674], [5.821, 10.29, 17.962], [8.604, 1.708, 19.663], [6.222, 5.245, 21.904], [6.553, 3.497, 23.719], [1.3, 6.991, 23.719], [4.857, 6.996, 20.099], [8.993, 3.495, 23.659], [0.878, 6.911, 18.245], [3.694, 5.24, 21.718], [6.02, 3.635, 18.008], [0.976, 1.745, 21.909], [6.554, 6.995, 23.718], [7.534, 0.04, 19.555], [0.645, 7.443, 14.319], [0.574, 1.771, 14.796], [1.953, 9.053, 18.441], [3.078, 4.008, 15.972], [8.224, 8.614, 16.078], [7.242, 5.009, 14.275], [3.1, 9.076, 16.268], [2.917, 7.055, 12.636], [7.378, 5.267, 17.955], [7.694, 3.27, 13.195], [7.193, 0.169, 16.458], [8.899, 4.86, 16.106], [4.644, 8.437, 17.986], [1.525, 7.249, 16.34], [4.77, 0.885, 14.434], [3.03, 2.367, 14.786], [5.453, 3.074, 12.89], [0.972, 3.186, 16.379], [9.351, 0.878, 15.583], [3.835, 3.024, 17.591]]}, "structure_after_r2SCAN": {"cell_angstrom": [10.5, 10.5, 29.0], "elements": "O O Si O Si O Si O O O O Si O Si O O Si O O O O O O Si O O O O Si O O O Si Si Si O O Si O O Si O Si O O Si Si O O Si O Si Si O Si Si O O O O O O O O O O O Si O O Si Si O O Hf Hf O O O Hf Hf O O O O Hf Hf O Hf O Hf Hf O O O O O O O Hf Hf O O O O O O O O O Hf Hf O O O Hf Hf O O Hf O Hf O O O O Hf O Hf Hf O Hf Hf O O O O O Hf O Hf O O O Po Po O Po Ca O Ca O O Po O Ca O O Ca O O O O O", "tags": "00001100111011010101000000110000100001011011001110101111010001100100101011122122111212212221211121221111211112211212122221222111222112221212122111111111111111111111", "positions_angstrom": [[2.664, 7.051, 7.492], [5.564, 3.476, 7.964], [6.219, 0.589, 6.993], [2.446, 10.055, 8.903], [4.486, 4.074, 11.811], [6.247, 0.938, 10.671], [6.163, 3.412, 6.463], [1.375, 8.033, 5.459], [4.553, 6.487, 14.107], [6.845, 6.861, 10.108], [10.068, 7.661, 12.237], [8.824, 4.387, 7.281], [5.388, 5.405, 11.58], [7.72, 1.614, 15.635], [7.292, 1.156, 8.105], [0.998, 5.771, 11.094], [5.41, 6.345, 5.97], [4.169, 7.04, 9.85], [6.736, 7.254, 5.66], [0.101, -0.022, 9.985], [0.376, 8.959, 7.711], [8.032, 5.595, 7.961], [9.531, 3.603, 8.521], [0.558, 3.048, 8.543], [3.46, 4.846, 8.542], [6.916, 9.828, 6.259], [7.444, 2.942, 16.511], [6.331, 7.0, 15.903], [0.179, 8.973, 6.112], [4.008, 6.889, 5.275], [3.392, 2.081, 8.564], [5.607, 4.732, 5.646], [2.006, 5.746, 12.356], [7.649, 8.38, 6.451], [3.836, 6.4, 8.419], [9.908, 4.815, 6.14], [5.872, 1.86, 5.996], [5.77, 5.813, 14.959], [5.21, 6.528, 7.568], [1.12, 8.116, 10.055], [10.386, 1.39, 10.769], [7.77, 8.082, 8.061], [5.436, 6.853, 10.864], [9.412, 6.784, 9.793], [9.162, 8.438, 5.813], [3.307, 0.58, 7.941], [8.019, 6.819, 9.015], [1.171, 5.704, 13.778], [10.569, 1.317, 12.333], [0.934, 4.253, 6.035], [2.98, 4.479, 12.25], [4.21, 3.451, 8.827], [7.408, 1.218, 9.724], [1.855, 5.206, 17.803], [0.985, 9.427, 9.145], [4.131, 7.791, 13.181], [0.987, 2.714, 5.413], [4.515, 3.335, 10.393], [1.383, 4.032, 7.564], [1.86, 5.415, 5.402], [4.829, 0.07, 7.689], [0.799, 2.613, 10.086], [8.802, 1.714, 10.312], [2.594, 0.757, 6.486], [7.766, 3.491, 6.481], [6.922, 1.816, 14.182], [0.278, 0.039, 5.606], [2.464, 6.873, 5.872], [5.286, 7.962, 12.026], [0.528, 1.597, 7.795], [0.104, 7.124, 10.831], [1.073, 1.298, 6.265], [4.62, 5.526, 17.882], [9.299, 7.066, 15.024], [8.512, 5.345, 19.336], [2.264, 8.878, 23.063], [0.793, 8.88, 21.67], [3.839, 9.144, 13.952], [8.764, 8.889, 21.462], [2.265, 1.876, 23.062], [8.492, 8.876, 19.33], [9.935, 10.541, 19.768], [7.393, 3.547, 19.311], [1.118, 10.629, 23.484], [9.746, 1.902, 17.902], [2.264, 5.374, 23.06], [10.181, 3.627, 21.947], [2.188, 3.604, 19.734], [7.518, 5.379, 23.047], [3.562, 7.126, 23.433], [4.927, 7.128, 21.957], [3.584, 2.049, 19.25], [3.561, 10.627, 23.438], [5.508, 1.851, 18.335], [9.702, 8.842, 17.632], [4.417, 0.357, 16.302], [8.764, 1.878, 21.465], [7.028, 8.763, 17.823], [0.796, 5.376, 21.664], [4.925, 10.628, 21.96], [3.281, 5.304, 19.366], [7.395, 7.071, 19.618], [4.27, 10.56, 19.645], [9.887, 5.382, 17.837], [3.51, 8.882, 21.477], [5.187, 4.455, 15.666], [9.926, 7.186, 19.753], [4.726, 3.752, 19.799], [1.09, 0.247, 15.842], [6.04, 8.879, 21.664], [4.928, 3.627, 21.957], [0.74, 3.436, 18.323], [9.907, 3.649, 19.848], [6.042, 1.876, 21.67], [9.154, 3.488, 14.115], [10.183, 7.128, 21.946], [3.331, 8.694, 19.414], [8.815, 7.131, 23.415], [6.372, 10.626, 23.482], [7.517, 8.879, 23.049], [8.768, 5.38, 21.462], [5.972, 7.043, 18.116], [1.117, 3.628, 23.484], [8.813, 10.631, 23.425], [3.514, 1.875, 21.476], [1.764, 1.51, 18.453], [0.393, 0.14, 17.812], [2.125, 7.024, 19.5], [7.519, 1.877, 23.053], [10.179, 10.631, 21.95], [3.562, 3.623, 23.433], [5.656, 10.432, 17.739], [8.437, 1.846, 19.427], [6.042, 5.379, 21.663], [6.373, 3.631, 23.478], [1.12, 7.125, 23.478], [4.68, 7.132, 19.86], [8.812, 3.63, 23.418], [0.706, 7.053, 18.044], [3.514, 5.374, 21.477], [5.85, 3.767, 17.76], [0.796, 1.879, 21.668], [6.374, 7.13, 23.477], [7.37, 0.181, 19.328], [0.492, 7.619, 14.231], [0.474, 1.879, 14.6], [1.776, 9.197, 18.232], [2.886, 4.165, 15.801], [8.016, 8.726, 15.862], [7.051, 5.203, 14.085], [2.959, 9.246, 16.074], [2.786, 7.184, 12.438], [7.21, 5.401, 17.702], [7.436, 3.45, 13.034], [7.062, 0.29, 16.265], [8.791, 4.929, 15.863], [4.473, 8.583, 17.757], [1.402, 7.406, 16.137], [4.585, 1.115, 14.21], [2.814, 2.519, 14.63], [5.2, 3.185, 12.929], [0.803, 3.383, 16.172], [9.208, 1.028, 15.331], [3.661, 3.157, 17.371]]}, "run_times": ["melt and quench of 2 cells with the learned potential PET-MAD, 64 runs (164 atoms): 1,978 to 8,835 s each on 4 vCPUs (AMD EPYC, Intel Xeon).", "r²SCAN relaxation, 127 runs (164 atoms): 495 to 2,556 s each on 16 vCPUs (AMD EPYC, Intel Xeon).", "HSE06 single point, 4 runs (164 atoms): 1,406 to 2,789 s each on 16 vCPUs (Intel Xeon)."]}